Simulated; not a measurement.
{"formula": "Y6SiSe3S2", "space_group": "C2/m", "property": "relaxed structure and formation energy", "method": {"name": "r²SCAN", "program": "dft", "known_error": "On compounds other than oxides and halides in our tests, it missed measured formation enthalpies by 0.06 eV per atom and volumes by 1.6% on average. Its competing phases and elements may have used any of our builds. Put on one zero, their energies agreed within 0.13 meV per atom in nine of ten, but about one magnetic run in fifty ended in another state."}, "notes": ["A learned potential took the relaxation's first steps, and DFT finished it. No distortion of lower symmetry was looked for, except any that an order of spins or orbitals brings, so the crystal may be unstable against one.", "The hull is built from a list of measured and predicted phases of these elements, in the same method. Most of those were relaxed by a learned potential and then loosely by DFT, which in a few left the potential's cell as it was.", "In our tests the cohesive energies of 22 transition metals missed by 0.4 eV per atom on average, and a compound carries its elements' errors in proportion.", "The states at the Fermi level are averaged over about 0.1 eV.", "A label such as Y1 counts that element's sites, in the structure's order.", "The formation energy is relative to hcp Y (ferromagnetic in r²SCAN, unlike the real metal; the moments lower that metal by about 40 meV per Y atom), diamond Si, trigonal Se and orthorhombic S₈.", "Our list of phases has no other structure of this formula, so none was compared."], "structure": {"cell": {"a": 6.963, "b": 12.046, "c": 7.055, "beta": 109.13}, "sites": [["Y", "4i", 0.2526, 0, 0.7694], ["Y", "8j", 0.2413, 0.165, 0.2307], ["Si", "2a", 0, 0, 0], ["Se", "2d", 0, 0.5, 0.5], ["Se", "4h", 0, 0.168, 0.5], ["S", "4g", 0, 0.3334, 0]], "relaxed_in": "r²SCAN", "before_relaxation": {"source": "a calculated one from the Alexandria database", "space_group": "C2/m", "cell": {"a": 6.964, "b": 12.057, "c": 7.099, "beta": 109.03}, "sites": [["Y", "4i", 0.2542, 0, 0.7707], ["Y", "8j", 0.2417, 0.1654, 0.2299], ["Si", "2a", 0, 0, 0], ["Se", "2d", 0, 0.5, 0.5], ["Se", "4h", 0, 0.1674, 0.5], ["S", "4g", 0, 0.3334, 0]]}}, "values": {"formation_energy_eV_per_atom": -1.984, "energy_above_hull_meV_per_atom": 0, "cohesive_energy_eV_per_atom": 5.56, "band_gap_eV": 0.0, "states_at_fermi_level_per_eV_per_atom": 0.35, "unenhanced_sommerfeld_coefficient_mJ_per_K2_per_mol_of_atoms": 0.83, "density_g_per_cm3": 5.12, "volume_Å3_per_atom": 23.3, "magnetic_order": "none", "dimensions_of_bonding": 3, "is_polar": false, "nearest_neighbours_Å": {"Y–Si": 2.76, "Y–S": 2.79, "Y–Se": 2.92}, "neighbours": {"Y1": "1 Si at 2.76 Å, 2 S at 2.79 Å and 3 Se (2 at 2.93 and 1 at 2.95 Å)", "Y2": "1 Si at 2.76 Å, 2 S at 2.79 and 2.80 Å and 3 Se (1 at 2.92, 1 at 2.93 and 1 at 2.94 Å)", "Si": "6 Y at 2.76 Å [octahedron]", "Se1": "6 Y (4 at 2.93 and 2 at 2.95 Å)", "Se2": "6 Y (2 at 2.92, 2 at 2.93 and 2 at 2.94 Å)", "S": "6 Y (4 at 2.79 and 2 at 2.80 Å)"}, "shortest_distances_of_other_pairs_Å": {"Y–Y": 3.84}, "lowest_mixture_of_other_formulas": [{"formula": "Y6SiSe5", "space_group": "C2/m", "share_of_atoms": 0.6, "formation_energy_eV_per_atom": -1.91, "structure_is_from": "Alexandria"}, {"formula": "Y6SiS5", "space_group": "C2/m", "share_of_atoms": 0.4, "formation_energy_eV_per_atom": -2.087, "structure_is_from": "Alexandria"}], "energy_above_that_mixture_meV_per_atom": -3}, "notes_on_the_results": {"notes": ["Through its 3 Se and 2 S, each Y shares edges with 8 Y, and corners with 9 Y (Y–S/Se–Y 85 to 180°). That count leaves out Si.", "The relaxed crystal is itself among the listed phases, one from Alexandria.", "No lower state came from starting with parallel spins."]}, "run_times": {"relaxation_and_ground_state": ["The learned potential PET-MAD, first guess at the structure, which DFT may not use (12 atoms): 17 s on 4 vCPUs (AMD EPYC).", "r²SCAN single point, 2 runs (12 atoms): 10 s (5×5×5 k-mesh, light settings) and 14 s (32 k-points, spin-polarised) on 4 vCPUs (AMD EPYC).", "r²SCAN single point, 3 runs (12 atoms): from 8 s (5×5×5 k-mesh, spin-polarised, light settings) to 13 s (288 k-points) on 16 vCPUs (AMD EPYC), summing to 31 s.", "r²SCAN relaxation (12 atoms, 135 k-points, 6 steps): 13 s on 16 vCPUs (AMD EPYC).", "r²SCAN single point with band energies (12 atoms, 180 k-points, bands at 222 k-points): 16 s on 16 vCPUs (AMD EPYC).", "Together these used 19 vCPU-minutes."]}}